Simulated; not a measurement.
{"formula": "CdAlCl4", "space_group": "P-1", "property": "lattice thermal conductivity", "of": {"temperature_K": 300}, "method": {"name": "the phonons' Boltzmann equation with three-phonon, four-phonon and isotope scattering, and wave-like tunnelling between branches, on forces from r²SCAN+rVV10", "program": "The DFT code, phono3py 4.13 and FourPhonon 1.3, with our own scripts for the force constants", "known_error": "Our test against measurement left out runs that failed such a check."}, "notes": ["The crystal is taken as perfectly ordered, and any mixing of its elements on one kind of site, as in a solid solution, would usually lower the conductivity, and greatly if their masses differ widely.", "An element's sites are numbered in the order in which the structure lists them.", "Wavevectors q are in the reciprocal axes of the conventional cell.", "The remaining notes are on the crystal's structure and ground state.", "The gap of a halide in r²SCAN+rVV10 is typically 25 to 35% too narrow, by our tests."], "caution": "Some of these results are doubtful; see the notes after them.", "values": {"conductivity_W_per_m_K": null}, "structure": {"cell": {"a": 6.383, "b": 6.413, "c": 9.267, "alpha": 76.61, "beta": 83.77, "gamma": 60.19}, "sites": [["Cd", "2i", 0.0101, 0.0444, 0.356], ["Al", "2i", 0.3345, 0.4158, 0.2578], ["Cl", "2i", 0.028, 0.7682, 0.1715], ["Cl", "2i", 0.3171, 0.1411, 0.1688], ["Cl", "2i", 0.3334, 0.3343, 0.4923], ["Cl", "2i", 0.3417, 0.5701, 0.8249]], "relaxed_in": "r²SCAN+rVV10", "starting_structure": "a calculated one from the Materials Project"}, "ground_state": {"method": "r²SCAN+rVV10", "program": "dft", "energy_above_hull_meV_per_atom": 12, "magnetic_order": "none"}, "notes_on_the_results": {"notes": ["The conductivity isn't settled, since much of the heat would pass by tunnelling between modes, which this method overestimates in a crystal of weakly bound layers, chains or molecules.", "The solution itself came to 0.34 W/(m K), as a mean over directions. That and the figures below may be far off, and count as no values. The force constants were fitted to the forces in 142 randomly displaced supercells, with Born charges found by perturbation theory with r²SCAN.", "By direction, the solution came to 0.35 W/(m K) along a, 0.36 along b and 0.30 along c, and its principal values are 0.29, 0.34 and 0.37. The lowest lies 14° from c. The lowest isn't settled, since much of it is tunnelling between modes, which this method overestimates across weakly bound layers or chains.", "The heat capacity is 1.41 MJ/(m³ K). In displacements as large as classical thermal motion's, the cubic forces are 20% of the harmonic ones. The strongest bonds set that figure, which says little of a loosely held atom. Over all the modes, most of which carry little heat, the phonons' widths are on average 7.7% of their frequencies, and would be 4.3% without four-phonon scattering. Four-phonon collisions make 44% of the scattering of those that carry the heat.", "Half of the heat is carried by phonons below 27 cm⁻¹, and nine tenths below 160, in a spectrum that reaches 535 and whose widest gap runs from 343 to 461. Half is carried by free paths of over 3.3 nm, in modes that hold 1.3% of the heat capacity. Half is carried by phonons that are faster than 1.3 km/s, and half by those that live longer than 2.7 ps. These medians follow whichever modes still carry the heat, so more scattering can raise them.", "By frequency, in steps of 50 cm⁻¹ from zero, the shares of the heat are 77, 11, 1, 2, 1, 0, 0, 0, 0 and 6%, with 1% above 500. By branch, counted from the lowest at each wavevector, the first 6 carry 22, 24, 14, 5, 11 and 1%, and the other 30 together 22%.", "These are the 8 modes with the largest shares of the heat on this mesh of 693 wavevectors, each with its number of equivalent wavevectors, its frequency, speed and lifetime, and their joint share: branch 3 at q = (1/11, 0, 0), ×2, 14 cm⁻¹, 2.5 km/s, 12 ps, 2.3%; branch 3 at q = (0, 1/9, 0), ×2, 18 cm⁻¹, 2.6 km/s, 9.9 ps, 2.2%; branch 3 at q = (1/11, 1/9, 0), ×2, 16 cm⁻¹, 2.4 km/s, 11 ps, 2.2%; branch 2 at q = (0, 0, 1/7), ×2, 7 cm⁻¹, 1.3 km/s, 36 ps, 1.9%; branch 2 at q = (1/11, 1/9, 0), ×2, 11 cm⁻¹, 1.6 km/s, 18 ps, 1.7%; branch 1 at q = (0, 1/9, 0), ×2, 9 cm⁻¹, 1.4 km/s, 22 ps, 1.6%; branch 2 at q = (1/11, 1/9, 1/7), ×2, 11 cm⁻¹, 1.5 km/s, 19 ps, 1.4%; branch 1 at q = (1/11, 1/9, 0), ×2, 8 cm⁻¹, 1.6 km/s, 16 ps, 1.4%. The modes nearest Γ also stand for the longer waves that the mesh misses, so their shares, and those of the lowest frequencies, depend on the mesh. The four-phonon rates are sampled at random, so the lifetime and share of a mode that is scattered mostly that way can be far off.", "It would be 77% higher without four-phonon scattering, 1% higher with one isotope of each element, and the same by relaxation times, which treat every collision as resisting the flow. Tunnelling between modes gives 39% of it, or 0.13 W/(m K), which is left out of the shares of the heat above. Our own correction for the longest sound waves, which phono3py's mesh samples poorly, gives 7% of the conductivity. In grains of 100 nm, whose walls scatter every phonon, it is 0.32 W/(m K), or 94% as much. That includes 0.13 W/(m K) of tunnelling, which was calculated again with the walls' scattering added to the modes' widths. Of the heat in those grains, tunnelling aside, half is carried below 29 cm⁻¹ and nine tenths below 194, and the lowest three branches carry 57%. Tunnelling isn't calculated again for the mean values without four-phonon scattering and with one isotope of each element, but is held at 0.13 W/(m K).", "By the fitted force constants, the lowest optical mode at Γ is 24 cm⁻¹, moving the atoms mostly along a, with 73% of its kinetic energy on Cd and 22% on Cl; and the lowest mode of the waves that double the cell, at q = (0, 0, 1/2), is 18 cm⁻¹, with 65% of its kinetic energy on Cd and 29% on Cl (10% on Cl2). Under 40 cm⁻¹ the fit can be off by tens of cm⁻¹, and can hide a weak instability. A mode can be low because its atoms are heavy, so these shares needn't show which atom is held most loosely.", "At 300 K its phonons are strongly damped. Heat then also shifts their frequencies, which is left out, and can change the value by a third or more.", "A separate calculation of its harmonic spectrum, by frozen waves, found no imaginary mode at its own wavevectors."]}, "run_times": {"this_property": ["Drawing of randomly displaced supercells: 2 s on 4 vCPUs (AMD EPYC).", "r²SCAN+rVV10 single point, 114 runs: from 5 s (60 atoms, 2 k-points) to 15 s (60 atoms, 4 k-points) on 16 vCPUs (AMD EPYC), summing to 17 min.", "r²SCAN+rVV10 single point, 32 runs: from 10 s (36 atoms, 2 k-points) to 22 s (48 atoms, 2 k-points) on 4 vCPUs (AMD EPYC), summing to 8.6 min.", "r²SCAN DFPT permittivity and Born charges with their ground state (12 atoms, 32 k-points, further k-points of its own for the field's response): 12 s on 16 vCPUs (AMD EPYC).", "phono3py and FourPhonon, phonon Boltzmann transport with three-phonon scattering and randomly sampled four-phonon processes, after a fit of force constants to given forces (12 atoms, 693 three-phonon q-points): 7.8 min on 16 vCPUs (AMD EPYC).", "Together these used 7.2 vCPU-hours."]}}